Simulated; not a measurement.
{"formula": "La4AgC", "space_group": "C2/c", "property": "orbital make-up of the electronic states", "method": {"name": "r²SCAN, with Löwdin's projections of the states", "program": "our DFT code", "known_error": "In our tests on 61 crystals, our DFT code and VASP agreed within 0.05 eV on a centre and 1 point on a share nine times in ten, but another choice of orbitals often changes a share by 10 to 60% of itself, and typically moves a centre by 0.1 eV, or by 0.3 for an early metal's d and 0.7 for a metal's p."}, "notes": ["Our DFT code projects the states on free atoms' orbitals, made orthogonal by Löwdin's method, and our own script averages over energy, so counts and shares are approximate.", "A shell's centre is the mean energy of the middle 80% of its filled states, over all its element's atoms, and its marks are the means around their 10% and 90% points. Its count includes its share of the bonds, so a formally empty shell has one too.", "Energies are from the Fermi level, and states are counted down to −12 eV, or −17 for La 5d and C 2p. A shell may have gaps between its marks, so its centre is a mean and needn't be a level. Weight in a distant band can pull a mark far out, and the centre too.", "Densities of states are of both spins, and are converged to about 5%, except beside narrow peaks and in dips. Those at the Fermi level are averaged over about 0.1 eV, so beside a steep edge they take in its tail.", "The rest of the states lies in shells that aren't named, such as most elements' outer s, or in no orbital, as between the atoms. Most metals' empty p shells aren't projected on, so their neighbours' counts and shares take in part of that weight.", "The d shell of La is wide enough to take in part of the neighbours' states, so its weight in the filled states and at the Fermi level can be too high.", "The f shell of La is empty in the free atom, so its count is mixed in from other states, and its weight in the filled states and at the Fermi level depends much on the projection."], "structure": {"cell": {"a": 8.55, "b": 14.883, "c": 6.513, "beta": 119.66}, "sites": [["La", "8f", 0.1291, 0.2002, 0.128], ["La", "8f", 0.2236, 0.0472, 0.6823], ["Ag", "4e", 0, 0.6174, 0.25], ["C", "4e", 0, 0.0734, 0.25]], "relaxed_in": "r²SCAN", "starting_structure": "a calculated one from the Alexandria database"}, "values": {"filled_shells": {"La 5d": {"electrons_per_atom": 2.2, "centre_eV": -1.34, "lower_mark_eV": null, "upper_mark_eV": -0.2}, "La 4f": {"electrons_per_atom": 0.1, "centre_eV": -1.35, "lower_mark_eV": -4.7, "upper_mark_eV": -0.1}, "Ag 4d": {"electrons_per_atom": 9.7, "centre_eV": -5.11, "lower_mark_eV": -5.2, "upper_mark_eV": -5.0}, "C 2p": {"electrons_per_atom": 3.0, "centre_eV": -2.07, "lower_mark_eV": -2.6, "upper_mark_eV": -1.1}}, "states_at_the_fermi_level_per_eV_per_atom": 1.1, "mean_states_per_eV_per_atom_in_ranges_from_the_fermi_level": {"−1.5 to 0 eV": 0.77, "−0.3 to 0 eV": 1.1, "0 to 0.3 eV": 1.08, "0 to 1.5 eV": 1.14}, "shares_at_the_fermi_level_percent": {"La 5d": 73, "La 4f": 6, "C 2p": 3, "Ag 4d": 1, "the rest": 16}, "states_at_the_fermi_level_per_eV_per_atom_of_its_element": {"La 5d": 1.21, "La 4f": 0.1, "Ag 4d": 0.07, "C 2p": 0.22}}, "ground_state": {"method": "r²SCAN", "program": "our DFT code", "energy_above_hull_meV_per_atom": 80, "magnetic_order": "none"}, "notes_on_the_results": {"notes": ["Part of La 5d lies far down, among the s bands, which pull its lower mark down to −5.0 eV, so that isn't given as a value.", "Within 1.5 eV of the Fermi level the density of states, per eV and atom and averaged over about 0.1 eV, is highest (1.51) at +1.35 eV. Within 1.5 eV of the Fermi level it is lowest (0.13) at the lower end of that range."]}, "run_times": {"this_property": ["Our DFT code, r²SCAN single point with density of states (12 atoms, 6×6×6 k-mesh, 12×12×12 k-mesh for the density of states): 4.2 min on 16 vCPUs (Intel Xeon)."]}}